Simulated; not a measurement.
{"formula": "Na2AgPuI6", "space_group": "R3", "property": "orbital make-up of the electronic states", "method": {"name": "r²SCAN+U (U = 1 eV on Pu), with Löwdin's projections of the states", "program": "dft", "known_error": "We haven't tested it with a U on an f shell, and without a U another choice of orbitals often changes a share by 10 to 60% of itself, and typically moves a centre by 0.1 eV, or by 0.3 for an early metal's d and 0.7 for a metal's p."}, "notes": ["The DFT code projects the states on free atoms' orbitals, made orthogonal by Löwdin's method, and our own script averages over energy, so counts and shares are approximate.", "A shell's centre is the mean energy of the middle 80% of its filled states, over all its element's atoms, and its marks are the means around their 10% and 90% points. Its count includes its share of the bonds, so a formally empty shell has one too.", "Energies are from the valence-band top, and states are counted down to −12 eV, or −17 for Pu 6d and I 5p. A shell may have gaps between its marks, so its centre is a mean and needn't be a level. Weight in a distant band can pull a mark far out, and the centre too.", "The U lowers the filled states of the shell that it acts on and raises the empty ones, so these figures depend on its size.", "In reality the 5f states of Pu are much changed by spin–orbit coupling and by correlation, which are left out, so their figures are only a rough guide.", "The shares of the highest filled and the lowest empty state are means over any states that are degenerate with them. Those within 0.3 eV can differ, since a flatter band nearby can outweigh that state.", "The rest of the states lies in shells that aren't named, such as most elements' outer s, or in no orbital, as between the atoms. Most metals' empty p shells aren't projected on, so their neighbours' counts and shares take in part of that weight.", "The d shell of Pu is wide enough to take in part of the neighbours' states, so its weight in the filled states can be too high.", "These states are calculated without spin–orbit coupling, which would split I 5p.", "The remaining notes are on the crystal's structure and ground state.", "r²SCAN+U can choose the wrong magnetic order, or give one to a crystal that really has none."], "caution": "The crystal's structure or ground state is in some doubt; see the notes after the results.", "values": {"filled_shells": {"Ag 4d": {"electrons_per_atom": 10.0, "centre_eV": -2.56, "lower_mark_eV": -3.2, "upper_mark_eV": -1.0}, "Pu 6d": {"electrons_per_atom": 2.0, "centre_eV": null, "lower_mark_eV": null, "upper_mark_eV": -1.1}, "Pu 5f": {"electrons_per_atom": 5.3, "centre_eV": -1.0, "lower_mark_eV": -1.9, "upper_mark_eV": -0.4}, "I 5p": {"electrons_per_atom": 5.4, "centre_eV": -1.62, "lower_mark_eV": -3.0, "upper_mark_eV": -0.6}}, "shares_within_0.3_eV_of_the_valence_band_top_percent": {"I 5p": 68, "Pu 5f": 16, "Ag 4d": 14, "Pu 6d": 1, "the rest": 2}, "shares_within_0.3_eV_of_the_conduction_band_bottom_percent": {"Pu 5f": 91, "I 5p": 8, "the rest": 2}, "shares_of_the_highest_filled_state_percent": {"I 5p": 69, "Pu 5f": 15, "Ag 4d": 14, "the rest": 1}, "shares_of_the_lowest_empty_state_percent": {"Pu 5f": 93, "I 5p": 4, "the rest": 3}, "other_spins_edge_below_the_valence_band_top_eV": 0.26, "other_spins_edge_above_the_conduction_band_bottom_eV": 1.71, "top_and_bottom_have_opposite_spins": false}, "structure": {"cell": {"a": 7.865, "c": 21.502}, "sites": [["Na", "3a", 0, 0, 0], ["Na", "3a", 0, 0, 0.4947], ["Ag", "3a", 0, 0, 0.1911], ["Pu", "3a", 0, 0, 0.6842], ["I", "9b", 0.0264, 0.6832, 0.2617], ["I", "9b", 0.0331, 0.3435, 0.7646]], "relaxed_in": "r²SCAN+U (U = 1 eV on Pu)", "starting_structure": "a calculated one from the Alexandria database"}, "ground_state": {"method": "r²SCAN+U", "program": "dft", "energy_above_hull_meV_per_atom": 29, "magnetic_order": "ferromagnetic", "kind_of_order_is_decided_in_this_method": false}, "notes_on_the_results": {"notes": ["Part of Pu 6d lies far down, among the s bands, which pull its lower mark down to −11.8 eV, and can pull its centre too, which comes out at −3.58 eV, so neither is given as a value.", "The remaining notes are on the crystal's structure and ground state.", "The ground state's moments on plutonium are the spins alone, without the orbital moments that spin–orbit coupling brings. The real moments on plutonium, and their order, may be quite different, or they may vanish.", "The magnetic order is undecided, since the lowest states are too close to rank with confidence. The spins lie 7.9 Å or more apart and hardly couple, so they would be paramagnetic at all but the lowest temperatures.", "The gap depends on the order: in r²SCAN+U and on the same k-points, another state, with opposed spins and no net moment, has a gap that is 0.10 eV wider.", "An order of the f orbitals strains the crystal by up to 0.3% and shifts atoms by up to 0.01 Å, which is averaged out in the structure that is given.", "The electrons with a U may settle in several states, and this is the lowest that a search found in this cell."]}, "run_times": {"this_property": ["r²SCAN+U single point with density of states (10 atoms, 4×4×4 k-mesh, 648-point k-mesh for the density of states, spin-polarised): 7.6 min on 16 vCPUs (Intel Xeon)."]}}